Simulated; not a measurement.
{"formula": "BaGeMoO6", "space_group": "P312", "property": "relaxed structure and formation energy", "method": {"name": "r²SCAN", "program": "dft", "known_error": "On oxides and halides in our tests, it missed measured formation enthalpies by 0.07 eV per atom and volumes by 1% on average. Its competing phases and elements may have used any of our builds. Put on one zero, their energies agreed within 0.13 meV per atom in nine of ten, but about one magnetic run in fifty ended in another state."}, "notes": ["A learned potential took the relaxation's first steps, and DFT finished it. No distortion of lower symmetry was looked for, except any that an order of spins or orbitals brings, so the crystal may be unstable against one.", "The hull is built from a list of measured and predicted phases of these elements, in the same method. Most of those were relaxed by a learned potential and then loosely by DFT, which in a few left the potential's cell as it was.", "In our tests the cohesive energies of 22 transition metals missed by 0.4 eV per atom on average, and a compound carries its elements' errors in proportion.", "The formation energy is relative to bcc Ba, diamond Ge, bcc Mo and O₂ molecules.", "Our list of phases has no other structure of this formula, so none was compared.", "The gap in r²SCAN is typically 20 to 30% too narrow, by our tests."], "structure": {"cell": {"a": 5.135, "c": 5.71}, "sites": [["Ba", "1a", 0, 0, 0], ["Ge", "1d", "1/3", "2/3", 0.5], ["Mo", "1f", "2/3", "1/3", 0.5], ["O", "6l", 0.003, 0.3997, 0.3106]], "relaxed_in": "r²SCAN", "before_relaxation": {"source": "a calculated one from the Alexandria database", "space_group": "P312", "cell": {"a": 5.219, "c": 5.773}, "sites": [["Ba", "1a", 0, 0, 0], ["Ge", "1d", "1/3", "2/3", 0.5], ["Mo", "1f", "2/3", "1/3", 0.5], ["O", "6l", 0.0032, 0.3985, 0.3098]]}}, "values": {"formation_energy_eV_per_atom": -2.317, "energy_above_hull_meV_per_atom": 130, "cohesive_energy_eV_per_atom": 5.49, "band_gap_eV": 2.05, "gap_is_direct": true, "least_direct_gap_eV": 2.05, "density_g_per_cm3": 5.12, "volume_Å3_per_atom": 14.49, "magnetic_order": "none", "dimensions_of_bonding": 3, "is_polar": false, "nearest_neighbours_Å": {"Ge–O": 1.9, "Mo–O": 1.92, "Ba–O": 2.71}, "neighbours": {"Ba": "6 O at 2.71 Å [BaO₆ octahedron, angles 82 to 99°; 6 more O at 3.56 Å]", "Ge": "6 O at 1.90 Å [GeO₆ octahedron, angles 79 to 103°]", "Mo": "6 O at 1.92 Å [MoO₆ octahedron, angles 78 to 103°]", "O": "1 Ge at 1.90 Å, 1 Mo at 1.92 Å (Ge–O–Mo 102°) and 1 Ba at 2.71 Å"}, "shortest_distances_of_other_pairs_Å": {"Ge–Mo": 2.96}, "lowest_mixture_of_other_formulas": [{"formula": "BaMoO4", "space_group": "I4_1/a", "share_of_atoms": 0.667, "formation_energy_eV_per_atom": -2.761, "structure_is_from": "the Materials Project"}, {"formula": "GeO2", "space_group": "P4_2/mnm", "share_of_atoms": 0.333, "formation_energy_eV_per_atom": -1.818, "structure_is_from": "the Materials Project"}], "energy_above_that_mixture_meV_per_atom": 130}, "notes_on_the_results": {"notes": ["Through its 6 O, Ba shares corners with 6 Ge and 6 Mo. Through its 6 O, Ge shares edges with 3 Mo, and corners with 6 Ba. Through its 6 O, Mo shares edges with 3 Ge, and corners with 6 Ba.", "No moments survive from a start with parallel spins.", "The band gap is direct, at Γ."]}, "run_times": {"relaxation_and_ground_state": ["The learned potential PET-MAD, first guess at the structure, which DFT may not use (9 atoms): 14 s on 4 vCPUs (AMD EPYC).", "r²SCAN single point, 2 runs (9 atoms): 16 s (81 k-points, spin-polarised) and 21 s (448 k-points) on 4 vCPUs (Intel Xeon).", "r²SCAN relaxation (9 atoms, 81 k-points, 4 steps): 20 s on 4 vCPUs (Intel Xeon).", "r²SCAN single point with band energies, 2 runs (9 atoms, 81 k-points): 14 s (bands at 3 k-points) and 20 s (bands at 65 k-points) on 4 vCPUs (Intel Xeon).", "Together these used 7.0 vCPU-minutes."]}}